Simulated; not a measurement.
{"formula": "C12H14CuN4O4", "space_group": "Fdd2", "property": "effective masses", "method": {"name": "r²SCAN+rVV10 without spin–orbit coupling or phonons, as the bare bands' conductivity masses, averaged over each edge's carriers at 300 K", "program": "The DFT code and BoltzTraP2 26.3.1"}, "notes": ["A carrier's mass is the harmonic mean over directions.", "The distance to the next band is the least at one k-point, among the states within 0.1 eV of the edge.", "The moments are held in their order, which a real crystal may have lost at 300 K. Another order, even of nearly the same energy, can halve or double a heavy mass.", "Values are capped at 50 mₑ. A heavier mass is only rough, and the interpolation's noise can make it far too light.", "Coordinates of k are in the reciprocal axes of the conventional cell.", "The remaining notes are on the crystal's structure and ground state.", "r²SCAN binds monovalent Cu in oxides too weakly against divalent Cu and the metal, by about 0.1 eV for each Cu atom in our test against measurement. So it makes Cu₂O unstable against CuO and Cu, though the real one is stable.", "Without a U, the gap in r²SCAN+rVV10 of a compound with moments on an open d shell can be several times too narrow.", "r²SCAN+rVV10 can choose the wrong magnetic order, or give one to a crystal that really has none."], "caution": "Some of these results are doubtful; see the notes after them.", "values": {"electron_mass_mₑ": "over 50", "electron_masses_by_direction_mₑ": {"along a": "over 50", "along b": "over 50", "along c": "over 50"}, "electron_density_of_states_mass_mₑ": 16, "effective_density_of_conduction_states_at_300_K_per_cm3": 1.7e+21, "conduction_bottom_at": "zone-boundary point k = (1, 1, 0)", "distance_to_the_next_conduction_band_of_its_spin_eV": 1.84, "hole_mass_mₑ": 37, "hole_masses_by_direction_mₑ": {"along b": 26, "along a": 30, "along c": "over 50"}, "hole_density_of_states_mass_mₑ": 14, "effective_density_of_valence_states_at_300_K_per_cm3": 1.3e+21, "valence_top_at": "near k = (0, 0.98, 0.46)", "distance_to_the_next_valence_band_of_its_spin_eV": 0.62}, "structure": {"cell": {"a": 22.259, "b": 23.493, "c": 5.023}, "sites": [["Cu", "8a", 0, 0, 0.0058], ["C", "16b", 0.0512, 0.1943, 0.5001], ["C", "16b", 0.0618, 0.151, 0.2898], ["C", "16b", 0.088, 0.4291, 0.3259], ["C", "16b", 0.0929, 0.0941, 0.959], ["C", "16b", 0.1079, 0.1437, 0.1041], ["C", "16b", 0.1247, 0.3159, 0.9862], ["O", "16b", 0.0563, 0.427, 0.1218], ["O", "16b", 0.0768, 0.4617, 0.5246], ["N", "16b", 0.0228, 0.1086, 0.2487], ["N", "16b", 0.0415, 0.0731, 0.0531], ["H", "16b", -0.0131, 0.0973, 0.3667], ["H", "16b", 0.0177, 0.1789, 0.6414], ["H", "16b", 0.035, 0.2343, 0.4138], ["H", "16b", 0.0885, 0.2889, 0.0617], ["H", "16b", 0.0932, 0.2035, 0.6031], ["H", "16b", 0.0948, 0.039, 0.622], ["H", "16b", 0.1048, 0.3477, 0.8557]], "relaxed_in": "r²SCAN+rVV10", "starting_structure": "a measured one from the Crystallography Open Database"}, "ground_state": {"method": "r²SCAN+rVV10", "program": "dft", "energy_above_hull_meV_per_atom": 192, "magnetic_order": "antiferromagnetic"}, "notes_on_the_results": {"notes": ["Electrons, whose edge lies at the zone-boundary point k = (1, 1, 0): 150 mₑ along a, 190 along b and 340 along c, with a harmonic mean of 200. Their density-of-states mass, with all bands and valleys, is 16.5 mₑ. At the edge's own wavevector, the next band of its spin lies 2.24 eV higher. Among the states within 0.1 eV of the edge, that vertical distance falls to about 1.84 eV.", "Holes, whose edge lies at a point near k = (0, 0.98, 0.46): 25.6 mₑ along b, 29.8 along a and 130 along c, with a harmonic mean of 37.2. Their density-of-states mass, with all bands and valleys, is 13.9 mₑ. At the edge's own wavevector, the next band of its spin lies 0.80 eV lower. Among the states within 0.1 eV of the edge, that vertical distance falls to about 0.62 eV.", "HSE06 puts the valence top near k = (1, 0, 0.4), so the holes' masses may differ from these.", "The gap of these bands, 1.91 eV, is well under HSE06's, 4.27, but HSE06 can overstate the gaps of such compounds, so either may be the nearer.", "The remaining notes are on the crystal's structure and ground state.", "Its volume ends 6% smaller than in the measured structure from which it began."], "on_the_method": {"known_error": "We have no test on magnets or on bands as narrow as its electrons' and holes', whose masses depend strongly on the functional, and whose real carriers often hop as small polarons."}}, "run_times": {"this_property": ["r²SCAN+rVV10 single point with band energies, 5 runs (70 atoms, 81 k-points, spin-polarised): from 66 s (bands at 1 k-point) to 9.7 min (bands at 320 k-points) on 16 vCPUs (AMD EPYC), summing to 23 min.", "BoltzTraP2, band interpolation and Boltzmann transport (70 atoms, 4 bands, 78 irreducible k-points): 3 s on 4 vCPUs (AMD EPYC).", "Together these used 6.2 vCPU-hours."]}}